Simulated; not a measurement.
{"formula": "ScNi4Sb", "space_group": "F-43m", "property": "plasma frequency and Fermi velocity", "method": {"name": "r²SCAN", "program": "The DFT code and BoltzTraP2 26.3.1", "known_error": "In our tests on 28 metals, its plasma frequencies missed the measured ones by 13% in the median and were mostly too high, most of all in the magnets Fe and FeSn, at 1.7 and 2.6 times the measured."}, "notes": ["BoltzTraP2 interpolated the bands from 396 irreducible k-points. The sums over the Fermi surface are at 300 K, without spin–orbit coupling, averaged over magnetic domains. The plasma frequency is Drude's, unscreened. All electrons are taken to have one mean free path λ, which isn't calculated. Correlations that make electrons heavier are left out.", "These are the figures of the magnetic order that is given, and can change much with that order."], "caution": "The crystal's structure or ground state is in some doubt; see the notes after the results.", "values": {"plasma_frequency_eV": 1.45, "rms_fermi_velocity_1e5_m_per_s": 1.49, "resistivity_times_mean_free_path_1e-16_ohm_m2": 40.6}, "structure": {"cell": {"a": 6.848}, "sites": [["Sc", "4a", 0, 0, 0], ["Ni", "16e", 0.6254, 0.6254, 0.6254], ["Sb", "4c", 0.25, 0.25, 0.25]], "relaxed_in": "r²SCAN", "starting_structure": "a calculated one from the Alexandria database"}, "ground_state": {"method": "r²SCAN", "program": "dft", "energy_above_hull_meV_per_atom": 152, "magnetic_order": "antiferromagnetic", "kind_of_order_is_decided_in_this_method": false}, "notes_on_the_results": {"notes": ["On their own k-mesh, these sums have 0.49 states per eV and atom at the Fermi level.", "The remaining notes are on the crystal's structure and ground state.", "The magnetic order is undecided, since the lowest states are too close to rank with confidence. DFT often gives a metal weak moments that the real one lacks, so this one's may not be real.", "In its magnetic order, a distortion strains the crystal by up to 0.3%, which is averaged out in the structure that is given."]}, "run_times": {"this_property": ["r²SCAN single point with band energies, 5 runs (12 atoms, 500 k-points, spin-polarised): from 28 s (bands at 58 k-points) to 67 s (bands at 320 k-points) on 16 vCPUs (AMD EPYC), summing to 4.3 min.", "BoltzTraP2, band interpolation and Boltzmann transport, 3 runs (12 atoms, 20 bands): from 6 s (144 irreducible k-points) to 8 s (58 irreducible k-points) on 4 vCPUs (AMD EPYC), summing to 20 s.", "Together these used 70 vCPU-minutes."]}}